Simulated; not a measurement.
{"material": "amorphous In₅₇Sn₄₃ oxide", "family": "amorphous oxide semiconductors", "design": {"base": "In", "second": "Sn", "second_percent": 43, "third": null, "third_percent": 0, "fourth": null, "fourth_percent": 0}, "nominal_atomic_percent": {"In": 20.99, "O": 63.17, "Sn": 15.84}, "method": "One cell of this glass, which learned potentials quenched from the melt and DFT then relaxed. One cell's values scatter about the glass's. Springs kept the hot anions from pairing. So fast a quench leaves more disorder than a real glass has, and the composition may really crystallise or unmix. VASP then calculated the cells in r²SCAN+rVV10 at one k-point, without spin. A cell counts as relaxed if no force is over 0.15 eV/Å. A learned potential proposes how the ions follow a strain or a field, and directions in which it slides are pinned. That can leave one cell's modulus a fifth too high. The moduli are Voigt's averages, an upper bound. Neighbours are counted within 1.32 times the cation's usual distance to its three nearest anions, and their means are over the cations. The mean bond length averages each kind of bond's median. The formation energy is from the elements' crystals and molecules, whose runs had their own cutoff and k-meshes, with no correction. The electrons' responses are plain r²SCAN's. ε∞ is from our DFT code, by perturbation theory on a 3×3×3 mesh, with the cells as VASP had relaxed them. The ions' part of κ is VASP's, with Born charges from a finite field at one k-point. The spectrum is VASP's, of independent electrons on a 3×3×3 mesh, with the empty bands raised by HSE06's shift. Tauc's line is fitted where α is 30,000 to 200,000 per cm, and no gap is given where it ends well below the cells' lowest transitions. The index is at 633 nm, from our DFT code's ε∞, with that spectrum's dispersion.", "check_against_measurements": {"summary": "Against measurements on dense films and bulk glasses of oxides and oxynitrides, this method's mean error, and its root-mean-square error in a change, were: density 1% low and 5% (45 cases); Young's modulus 18% low and 21% (29 cases); index 1% high and 3% (34 cases); dielectric constant κ 3% low and 37% (76 cases); Tauc gap 13% low and 23% (31 cases, and 1 with no value). Over amorphous materials of all sorts, they were 1% high and 2% for 50 bond lengths, and 1% high and 13% for 53 coordination numbers. No formation energy or thermal conductivity was compared. Those cases had ε∞ from VASP's finite field at one k-point, so the index and κ with our DFT code's ε∞ haven't been compared with measurements.", "properties": {"density": {"bar": "met", "least_change_taken_as_resolved": "12%"}, "Young's modulus": {"bar": "missed, with an error in a change of 21% (23% among films), against a bar of 11% and 64% for predicting no change", "least_change_taken_as_resolved": "26%"}, "refractive index": {"bar": "missed, with an error in a change of 4.1% among films, against a bar of 3.5% and 19% for predicting no change", "least_change_taken_as_resolved": "7%"}, "dielectric constant κ": {"bar": "missed, with an error in a change of 37% (45% among films), against a bar of 15% and 90% for predicting no change", "least_change_taken_as_resolved": "57%"}, "mean bond length": {"bar": "missed, with an error in a change of 2.7% among films, against a bar of 2% and 22% for predicting no change", "least_change_taken_as_resolved": "4%"}, "mean coordination number": {"bar": "missed, with an error in a change of 13% (15% among films), against a bar of 10% and 69% for predicting no change", "least_change_taken_as_resolved": "17%"}}}, "atoms_in_the_cell": {"In": 20, "O": 62, "Sn": 16}, "density_g_per_cm3": 6.626, "youngs_modulus_gpa": 100.569, "mean_coordination": 5.75, "mean_bond_length_angstrom": 2.12, "formation_energy_ev_per_atom": -1.754, "static_dielectric_constant": 14.894, "refractive_index": 2.146, "bulk_modulus_gpa": 89.853, "shear_modulus_gpa": 38.284, "electronic_dielectric_constant": 4.335, "hse06_gap_between_levels_at_gamma_ev": 2.2, "failures": [], "structure_from_the_learned_potential": {"cubic_cell_side_angstrom": 10.939, "positions_angstrom": {"In": [[7.097, 0.136, 4.431], [2.969, 8.102, 10.464], [8.813, 10.896, 7.875], [9.535, 3.507, 9.002], [0.646, 3.043, 3.521], [1.453, 5.343, 7.918], [4.469, 0.01, 7.197], [1.066, 3.736, 0.226], [3.948, 1.895, 4.646], [3.297, 2.141, 9.335], [6.44, 2.858, 2.062], [3.711, 3.96, 1.787], [1.41, 7.434, 5.174], [4.566, 5.254, 9.942], [3.894, 7.423, 7.222], [7.905, 9.136, 1.605], [6.761, 7.412, 4.599], [6.687, 6.226, 1.439], [1.308, 2.189, 6.81], [7.279, 1.306, 10.23]], "O": [[0.515, 9.195, 4.163], [1.759, 9.629, 9.676], [0.291, 10.714, 1.456], [8.837, 10.13, 3.383], [5.634, 1.531, 0.563], [7.422, 4.109, 6.178], [7.606, 4.514, 2.536], [10.113, 9.164, 6.809], [5.146, 1.59, 8.477], [10.517, 10.787, 9.038], [7.614, 7.807, 8.005], [4.597, 9.5, 10.432], [7.659, 7.455, 2.798], [2.505, 0.65, 7.944], [10.253, 2.641, 1.731], [2.822, 5.934, 6.112], [8.42, 3.067, 10.768], [4.005, 6.667, 0.788], [1.276, 7.559, 0.544], [5.736, 9.837, 2.267], [2.041, 8.514, 6.901], [2.368, 3.49, 8.011], [10.495, 3.423, 7.076], [4.907, 3.308, 3.4], [2.076, 2.742, 4.984], [10.592, 1.171, 3.872], [9.863, 8.256, 1.264], [8.404, 0.106, 0.703], [5.539, 6.388, 6.129], [2.972, 5.147, 3.379], [10.146, 4.382, 4.121], [8.004, 2.0, 8.278], [5.51, 6.786, 8.92], [8.566, 0.23, 5.887], [5.865, 1.185, 5.853], [0.528, 2.156, 9.942], [1.951, 2.944, 1.93], [3.946, 0.641, 2.882], [8.386, 6.593, 5.812], [4.985, 9.085, 7.77], [2.873, 0.861, 0.049], [2.92, 6.522, 8.963], [8.584, 5.824, 0.197], [10.544, 7.687, 9.134], [5.268, 6.293, 3.433], [6.926, 7.988, 0.16], [5.993, 9.366, 4.908], [3.491, 10.876, 5.365], [5.565, 4.513, 0.785], [0.165, 4.965, 9.617], [0.404, 0.374, 6.448], [7.686, 1.595, 3.075], [2.968, 9.113, 2.05], [7.222, 10.423, 9.11], [0.054, 6.235, 6.489], [3.508, 8.022, 4.473], [8.836, 5.355, 8.017], [4.619, 3.488, 6.055], [5.962, 4.279, 8.508], [10.93, 5.21, 1.3], [3.169, 3.859, 10.616], [1.328, 7.075, 3.115]], "Sn": [[6.888, 5.844, 7.588], [10.226, 10.487, 4.996], [10.407, 6.752, 10.886], [1.012, 9.93, 7.814], [6.246, 8.678, 9.37], [9.451, 0.864, 2.233], [9.386, 4.694, 5.876], [9.523, 7.354, 7.494], [4.238, 9.773, 3.833], [4.432, 10.851, 1.023], [3.322, 7.038, 2.647], [0.909, 0.299, 10.579], [4.341, 5.069, 4.894], [0.684, 8.75, 2.14], [6.262, 2.745, 7.153], [9.156, 4.286, 1.394]]}}, "structure_relaxed_by_dft": {"cubic_cell_side_angstrom": 10.914, "positions_angstrom": {"In": [[7.068, 0.113, 4.399], [2.986, 8.083, 10.422], [8.799, 10.897, 7.856], [9.501, 3.51, 8.989], [0.663, 3.05, 3.508], [1.454, 5.324, 7.893], [4.465, 0.003, 7.186], [1.059, 3.712, 0.218], [3.935, 1.886, 4.643], [3.303, 2.13, 9.314], [6.453, 2.873, 2.068], [3.707, 3.925, 1.775], [1.381, 7.412, 5.157], [4.558, 5.231, 9.916], [3.882, 7.399, 7.182], [7.901, 9.127, 1.591], [6.738, 7.394, 4.591], [6.661, 6.226, 1.426], [1.295, 2.185, 6.802], [7.238, 1.322, 10.209]], "O": [[0.54, 9.195, 4.146], [1.768, 9.602, 9.653], [0.293, 10.693, 1.45], [8.831, 10.104, 3.373], [5.606, 1.541, 0.586], [7.409, 4.1, 6.158], [7.589, 4.542, 2.561], [10.123, 9.114, 6.757], [5.158, 1.579, 8.478], [10.473, 10.711, 9.039], [7.597, 7.815, 7.967], [4.608, 9.49, 10.43], [7.631, 7.456, 2.791], [2.5, 0.641, 7.931], [10.241, 2.645, 1.716], [2.804, 5.905, 6.08], [8.378, 3.078, 10.768], [4.014, 6.653, 0.783], [1.294, 7.542, 0.534], [5.737, 9.853, 2.298], [2.038, 8.482, 6.879], [2.37, 3.48, 7.996], [10.457, 3.422, 7.047], [4.905, 3.3, 3.404], [2.074, 2.75, 4.983], [10.588, 1.179, 3.869], [9.851, 8.241, 1.257], [8.382, 0.124, 0.7], [5.529, 6.363, 6.118], [2.949, 5.115, 3.357], [10.103, 4.366, 4.077], [7.994, 2.016, 8.256], [5.518, 6.77, 8.922], [8.527, 0.193, 5.87], [5.852, 1.172, 5.841], [0.494, 2.144, 9.897], [1.956, 2.906, 1.916], [3.891, 0.644, 2.884], [8.378, 6.579, 5.777], [4.949, 9.055, 7.776], [2.858, 0.857, 0.049], [2.925, 6.497, 8.932], [8.575, 5.823, 0.202], [10.537, 7.666, 9.096], [5.244, 6.274, 3.419], [6.917, 7.981, 0.156], [5.956, 9.333, 4.919], [3.462, 10.846, 5.367], [5.56, 4.493, 0.779], [0.165, 4.954, 9.59], [0.369, 0.384, 6.466], [7.689, 1.608, 3.09], [2.966, 9.094, 2.05], [7.203, 10.419, 9.09], [0.049, 6.206, 6.463], [3.491, 7.988, 4.47], [8.805, 5.358, 8.021], [4.609, 3.473, 6.054], [5.945, 4.26, 8.49], [0.016, 5.208, 1.301], [3.155, 3.847, 10.587], [1.311, 7.045, 3.098]], "Sn": [[6.868, 5.834, 7.584], [10.209, 10.469, 4.983], [10.401, 6.74, 10.855], [1.007, 9.888, 7.799], [6.243, 8.671, 9.343], [9.439, 0.874, 2.229], [9.361, 4.688, 5.84], [9.499, 7.337, 7.467], [4.203, 9.748, 3.837], [4.414, 10.84, 1.038], [3.308, 7.007, 2.636], [0.902, 0.295, 10.544], [4.322, 5.04, 4.877], [0.691, 8.736, 2.13], [6.254, 2.735, 7.133], [9.146, 4.304, 1.423]]}}, "run_times": ["melt and quench on the learned potential PET-MAD-S 1.6 (98 atoms): 10,364 s on 4 vCPUs (Intel Xeon).", "r²SCAN response to a field in our DFT code, 4 runs (98 to 103 atoms): 29 to 44 s each on one H100."]}